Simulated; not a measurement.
{"formula": "Ca2Au3In4Ge2", "space_group": "Cmmm", "property": "electric field gradients and quadrupole couplings", "method": {"name": "r²SCAN", "program": "dft", "known_error": "In our tests on 74 crystals, 83 quadrupole couplings of various elements lay typically 10% from the measured ones, and within 25% four times in five, though small ones can be far off."}, "notes": ["Spin–orbit coupling is left out, which can move the gradients at and beside Au and In. In our tests it moved some heavy elements' by next to nothing, and Bi's in Bi₂Se₃ by over half."], "caution": "Some of these results are doubtful; see the notes after them.", "structure": {"cell": {"a": 4.469, "b": 25.836, "c": 4.466}, "sites": [["Ca", "4i", 0, 0.1805, 0], ["Au", "2a", 0, 0, 0], ["Au", "4j", 0, 0.368, 0.5], ["In", "4i", 0, 0.434, 0], ["In", "4j", 0, 0.0668, 0.5], ["Ge", "4j", 0, 0.2724, 0.5]], "relaxed_in": "r²SCAN", "starting_structure": "a calculated one, made by putting other elements into a structure from the Materials Project or the Crystallography Open Database and relaxing it with the learned potential PET-OMat"}, "values": {"sites": null}, "ground_state": {"method": "r²SCAN", "program": "dft", "energy_above_hull_meV_per_atom": 28, "magnetic_order": "none"}, "notes_on_the_results": {"notes": ["The gradients are for atoms at rest. Vzz is the tensor's principal value of largest size, in 10²¹ V/m², and η its asymmetry. C_Q is the size of eQVzz/h, for ¹⁹⁷Au, which has spin 3/2 and Q = +547 mb (Stone, IAEA, INDC(NDS)-0833, 2021). A site's number counts its element's sites in the structure's order. None is given as a value, since a gradient at Au didn't settle.", "The gradient at Au1 didn't settle, since its Vzz of about +4.77 changes by 1.97 on a coarser mesh of k-points.", "At Au2, Vzz = −18.9 along b (towards a neighbouring Ge) and η = 0.15, so ¹⁹⁷Au has C_Q = 250 MHz and its NQR line at 125 MHz.", "By Löwdin's projections, Au2's d orbitals hold 9.62 electrons, and dxy + dx²−y² − (dxz + dyz)/2 − dz² is +0.05, with z along the axis of Vzz. These counts move charge from anions to cations, so they compare only between sites with like neighbours, and to about 0.03 electron. A positive imbalance makes Vzz more positive, but uneven p orbitals, which aren't counted, often outweigh it.", "Vzz at other sites: Ca +0.63, In1 +2.14, In2 +2.11, Ge +9.18.", "At another element's site that isn't called unsure, a coarser mesh of k-points may change the gradient by up to a quarter, or by 0.04 × 10²¹ V/m² where it is small."]}, "run_times": {"this_property": ["r²SCAN single point with electric field gradients (11 atoms, 720 k-points, 800 eV cutoff): 56 s on 16 vCPUs (AMD EPYC).", "r²SCAN single point with electric field gradients (11 atoms, 336 k-points, 800 eV cutoff): 1.7 min on 4 vCPUs (AMD EPYC).", "r²SCAN single point (11 atoms, 336 k-points): 61 s on 4 vCPUs (AMD EPYC).", "Together these used 26 vCPU-minutes."]}}